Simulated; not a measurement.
{"formula": "C12H17NO7", "space_group": "C2", "property": "electric field gradients and quadrupole couplings", "method": {"name": "r²SCAN+rVV10", "program": "dft", "known_error": "In our tests on 74 crystals, 83 quadrupole couplings of various elements lay typically 10% from the measured ones, and within 25% four times in five, though small ones can be far off."}, "notes": ["The gradients are for atoms at rest. Vzz is the tensor's principal value of largest size. A coupling is the size of eQVzz/h, for the isotope's tabulated quadrupole moment Q (Stone, IAEA, INDC(NDS)-0833, 2021). A site's number counts its element's sites in the structure's order.", "Our tests had no ²H, and no ¹⁴N in a molecule. Where water or a CH₃, NH₃ or NH₄ group turns, a measured coupling is an average, and can be far smaller.", "The remaining notes are on the crystal's structure and ground state.", "In a crystal of molecules, the gap in r²SCAN+rVV10 was typically 35 to 45% narrower than by G₀W₀ in our tests."], "caution": "Some of these results are doubtful; see the notes after them.", "values": {"sites": {"C1": {"Vzz_1e21_V_per_m2": 3.61, "asymmetry": 0.39}, "C2": {"Vzz_1e21_V_per_m2": 4.0, "asymmetry": 0.1}, "C3": {"Vzz_1e21_V_per_m2": 4.38, "asymmetry": 0.17}, "C4": {"Vzz_1e21_V_per_m2": 2.68, "asymmetry": 0.49}, "C5": {"Vzz_1e21_V_per_m2": 3.22, "asymmetry": 0.05}, "C6": {"Vzz_1e21_V_per_m2": -2.56, "asymmetry": 0.82}, "C7": {"Vzz_1e21_V_per_m2": -4.05, "asymmetry": 0.81}, "C8": {"Vzz_1e21_V_per_m2": -3.94, "asymmetry": 0.81}, "C9": {"Vzz_1e21_V_per_m2": 0.62, "asymmetry": 0.58}, "C10": {"Vzz_1e21_V_per_m2": 0.8, "asymmetry": 0.37}, "C11": {"Vzz_1e21_V_per_m2": 1.21, "asymmetry": 0.47}, "C12": {"Vzz_1e21_V_per_m2": -4.07, "asymmetry": 0.85}, "H1": {"Vzz_1e21_V_per_m2": 2.6, "asymmetry": 0.05, "isotope": "2H", "quadrupole_coupling_size_MHz": 0.18, "highest_NQR_line_MHz": 0.137}, "H2": {"Vzz_1e21_V_per_m2": 2.54, "asymmetry": 0.05, "isotope": "2H", "quadrupole_coupling_size_MHz": 0.176, "highest_NQR_line_MHz": 0.134}, "H3": {"Vzz_1e21_V_per_m2": 2.68, "asymmetry": 0.07, "isotope": "2H", "quadrupole_coupling_size_MHz": 0.185, "highest_NQR_line_MHz": 0.142}, "H4": {"Vzz_1e21_V_per_m2": 3.02, "asymmetry": 0.19, "isotope": "2H", "quadrupole_coupling_size_MHz": 0.209, "highest_NQR_line_MHz": 0.166}, "H5": {"Vzz_1e21_V_per_m2": 2.54, "asymmetry": 0.04, "isotope": "2H", "quadrupole_coupling_size_MHz": 0.176, "highest_NQR_line_MHz": 0.133}, "H6": {"Vzz_1e21_V_per_m2": 2.65, "asymmetry": 0.05, "isotope": "2H", "quadrupole_coupling_size_MHz": 0.183, "highest_NQR_line_MHz": 0.14}, "H7": {"Vzz_1e21_V_per_m2": 2.72, "asymmetry": 0.06, "isotope": "2H", "quadrupole_coupling_size_MHz": 0.188, "highest_NQR_line_MHz": 0.144}, "H8": {"Vzz_1e21_V_per_m2": 2.86, "asymmetry": 0.03, "isotope": "2H", "quadrupole_coupling_size_MHz": 0.198, "highest_NQR_line_MHz": 0.15}, "H9": {"Vzz_1e21_V_per_m2": 2.73, "asymmetry": 0.04, "isotope": "2H", "quadrupole_coupling_size_MHz": 0.189, "highest_NQR_line_MHz": 0.144}, "H10": {"Vzz_1e21_V_per_m2": 2.64, "asymmetry": 0.05, "isotope": "2H", "quadrupole_coupling_size_MHz": 0.182, "highest_NQR_line_MHz": 0.139}, "H11": {"Vzz_1e21_V_per_m2": 2.81, "asymmetry": 0.03, "isotope": "2H", "quadrupole_coupling_size_MHz": 0.194, "highest_NQR_line_MHz": 0.147}, "H12": {"Vzz_1e21_V_per_m2": 2.82, "asymmetry": 0.02, "isotope": "2H", "quadrupole_coupling_size_MHz": 0.195, "highest_NQR_line_MHz": 0.148}, "H13": {"Vzz_1e21_V_per_m2": 2.83, "asymmetry": 0.03, "isotope": "2H", "quadrupole_coupling_size_MHz": 0.196, "highest_NQR_line_MHz": 0.148}, "H14": {"Vzz_1e21_V_per_m2": 2.8, "asymmetry": 0.03, "isotope": "2H", "quadrupole_coupling_size_MHz": 0.194, "highest_NQR_line_MHz": 0.146}, "H15": {"Vzz_1e21_V_per_m2": 2.75, "asymmetry": 0.02, "isotope": "2H", "quadrupole_coupling_size_MHz": 0.19, "highest_NQR_line_MHz": 0.144}, "H16": {"Vzz_1e21_V_per_m2": 2.84, "asymmetry": 0.04, "isotope": "2H", "quadrupole_coupling_size_MHz": 0.197, "highest_NQR_line_MHz": 0.149}, "H17": {"Vzz_1e21_V_per_m2": 2.74, "asymmetry": 0.04, "isotope": "2H", "quadrupole_coupling_size_MHz": 0.189, "highest_NQR_line_MHz": 0.144}, "O1": {"Vzz_1e21_V_per_m2": -18.3, "asymmetry": 0.99, "isotope": "17O", "quadrupole_coupling_size_MHz": 11.3, "highest_NQR_line_MHz": 2.99}, "O2": {"Vzz_1e21_V_per_m2": 17.6, "asymmetry": 0.99, "isotope": "17O", "quadrupole_coupling_size_MHz": 10.9, "highest_NQR_line_MHz": 2.88}, "O3": {"Vzz_1e21_V_per_m2": 15.8, "asymmetry": 0.78, "isotope": "17O", "quadrupole_coupling_size_MHz": 9.76, "highest_NQR_line_MHz": 2.68}, "O4": {"Vzz_1e21_V_per_m2": -12.2, "asymmetry": 0.69, "isotope": "17O", "quadrupole_coupling_size_MHz": 7.58, "highest_NQR_line_MHz": 2.11}, "O5": {"Vzz_1e21_V_per_m2": -18.3, "asymmetry": 0.93, "isotope": "17O", "quadrupole_coupling_size_MHz": 11.4, "highest_NQR_line_MHz": 3.04}, "O6": {"Vzz_1e21_V_per_m2": 15.5, "asymmetry": 0.42, "isotope": "17O", "quadrupole_coupling_size_MHz": 9.57, "highest_NQR_line_MHz": 2.78}, "O7": {"Vzz_1e21_V_per_m2": -14.8, "asymmetry": 0.03, "isotope": "17O", "quadrupole_coupling_size_MHz": 9.15, "highest_NQR_line_MHz": 2.74}, "N": {"Vzz_1e21_V_per_m2": -8.65, "asymmetry": 0.31, "Vzz_axis": "at 82° to the line to its nearest atom, an H", "isotope": "14N", "quadrupole_coupling_size_MHz": 4.28, "highest_NQR_line_MHz": 3.54}}}, "structure": {"cell": {"a": 17.56, "b": 7.64, "c": 11.401, "beta": 120.61}, "sites": [["C", "4c", 0.0193, -0.0011, 0.3418], ["C", "4c", 0.0341, 0.1936, 0.3689], ["C", "4c", 0.0393, 0.4838, 0.7092], ["C", "4c", 0.0494, 0.5495, 0.3112], ["C", "4c", 0.0493, 0.2886, 0.7344], ["C", "4c", 0.0649, 0.6114, 0.9056], ["C", "4c", 0.1274, 0.4231, 0.3844], ["C", "4c", 0.1369, 0.0424, 0.751], ["C", "4c", 0.169, 0, 0.8994], ["C", "4c", 0.2051, 0.9945, 0.7132], ["C", "4c", 0.2215, 0.9814, 0.246], ["C", "4c", 0.2458, 0.4102, 0.6145], ["H", "4c", 0.0159, 0.9678, 0.2451], ["H", "4c", 0.0495, 0.2212, 0.473], ["H", "4c", 0.0516, 0.5215, 0.6281], ["H", "4c", 0.0631, 0.6245, 0.1357], ["H", "4c", 0.0589, 0.2642, 0.8362], ["H", "4c", 0.0697, 0.6713, 0.3691], ["H", "4c", 0.0733, 0.9249, 0.423], ["H", "4c", 0.1183, 0.0169, 0.9266], ["H", "4c", 0.1835, 0.8816, 0.1703], ["H", "4c", 0.179, 0.4524, 0.3612], ["H", "4c", 0.1848, 0.0436, 0.6116], ["H", "4c", 0.1906, 0.8641, 0.9198], ["H", "4c", 0.2112, 0.8525, 0.7133], ["H", "4c", 0.2252, 0.0838, 0.9645], ["H", "4c", 0.1771, 0.09, 0.2326], ["H", "4c", 0.225, 0.5279, 0.7674], ["H", "4c", 0.2314, 0.5513, 0.2129], ["O", "4c", 0.0588, 0.9483, 0.6588], ["O", "4c", 0.1062, 0.2471, 0.353], ["O", "4c", 0.1042, 0.5722, 0.8328], ["O", "4c", 0.1073, 0.6655, 0.0224], ["O", "4c", 0.1221, 0.2271, 0.7256], ["O", "4c", 0.1609, 0.4591, 0.5264], ["O", "4c", 0.2114, 0.8235, 0.42], ["N", "4c", 0.0228, 0.5803, 0.1699]], "relaxed_in": "r²SCAN+rVV10", "starting_structure": "a measured one from the Crystallography Open Database"}, "ground_state": {"method": "r²SCAN+rVV10", "program": "dft", "energy_above_hull_meV_per_atom": 209, "magnetic_order": "none"}, "notes_on_the_results": {"notes": ["By Löwdin's projections, N's p orbital along the axis of Vzz holds 1.65 electrons, and the two across it 1.23 each on average. These counts move charge from anions to cations, so they compare only between sites with like neighbours, and to about 0.03 electron. In our tests such counts followed large changes of a gradient, but not always those of about 10%.", "Where the asymmetry is near 1, Vzz's sign and axis say little.", "The remaining notes are on the crystal's structure and ground state.", "Its volume ends 5% smaller than in the measured structure from which it began. The calculation leaves out thermal and zero-point expansion."]}, "run_times": {"this_property": ["r²SCAN+rVV10 single point with electric field gradients (74 atoms, 60 k-points): 36 s on 16 vCPUs (AMD EPYC).", "r²SCAN+rVV10 single point (74 atoms, 60 k-points): 45 s on 16 vCPUs (AMD EPYC).", "Together these used 22 vCPU-minutes."]}}